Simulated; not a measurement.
{"formula": "LaY3S4", "space_group": "Cmmm", "property": "relaxed structure and formation energy", "method": {"name": "r²SCAN", "program": "dft", "known_error": "On compounds other than oxides and halides in our tests, it missed measured formation enthalpies by 0.06 eV per atom and volumes by 1.6% on average. Its competing phases and elements may have used any of our builds. Put on one zero, their energies agreed within 0.13 meV per atom in nine of ten, but about one magnetic run in fifty ended in another state."}, "notes": ["A learned potential took the relaxation's first steps, and DFT finished it. No distortion of lower symmetry was looked for, except any that an order of spins or orbitals brings, so the crystal may be unstable against one.", "The hull is built from a list of measured and predicted phases of these elements, in the same method. Most of those were relaxed by a learned potential and then loosely by DFT, which in a few left the potential's cell as it was.", "In our tests the cohesive energies of 22 transition metals missed by 0.4 eV per atom on average, and a compound carries its elements' errors in proportion.", "The states at the Fermi level are averaged over about 0.1 eV.", "A label such as Y1 counts that element's sites, in the structure's order.", "The formation energy is relative to double hcp La, hcp Y (ferromagnetic in r²SCAN, unlike the real metal; the moments lower that metal by about 40 meV per Y atom) and orthorhombic S₈.", "Our list of phases has no other structure of this formula, so none was compared."], "values": {"formation_energy_eV_per_atom": -2.295, "energy_above_hull_meV_per_atom": 14, "cohesive_energy_eV_per_atom": 5.81, "band_gap_eV": 0.0, "states_at_fermi_level_per_eV_per_atom": 0.46, "unenhanced_sommerfeld_coefficient_mJ_per_K2_per_mol_of_atoms": 1.08, "density_g_per_cm3": 4.99, "volume_Å3_per_atom": 22.19, "magnetic_order": "none", "dimensions_of_bonding": 3, "is_polar": false, "nearest_neighbours_Å": {"Y–S": 2.73, "La–S": 2.89}, "neighbours": {"La": "6 S at 2.89 Å, 2 La at 3.96 Å and 10 Y (8 at 3.97 and 2 at 3.99 Å) [LaS₆ octahedron, angles 86 to 94°]", "Y1": "6 S (4 at 2.73 and 2 at 2.74 Å) [YS₆ octahedron]", "Y2": "6 S at 2.81 Å [YS₆ octahedron, angles 87 to 93°]", "S1": "4 Y (2 at 2.73 and 2 at 2.81 Å) and 2 La at 2.89 Å", "S2": "5 Y (1 at 2.74 and 4 at 2.81 Å) and 1 La at 2.89 Å"}, "shortest_distances_of_other_pairs_Å": {"Y–Y": 3.96}, "lowest_mixture_of_other_formulas": [{"formula": "LaY2S3", "space_group": "P-3m1", "share_of_atoms": 0.75, "formation_energy_eV_per_atom": -2.325, "structure_is_from": "OQMD"}, {"formula": "YS", "space_group": "Fm-3m", "share_of_atoms": 0.25, "formation_energy_eV_per_atom": -2.264, "structure_is_from": "the Materials Project"}], "energy_above_that_mixture_meV_per_atom": 14}, "structure": {"cell": {"a": 7.982, "b": 11.243, "c": 3.957}, "sites": [["La", "2a", 0, 0, 0], ["Y", "2b", 0.5, 0, 0], ["Y", "4f", 0.25, 0.25, 0.5], ["S", "4h", 0.2637, 0, 0.5], ["S", "4i", 0, 0.2567, 0]], "relaxed_in": "r²SCAN", "before_relaxation": {"source": "a calculated one from the Alexandria database", "space_group": "Cmmm", "cell": {"a": 8.029, "b": 11.265, "c": 3.942}, "sites": [["La", "2a", 0, 0, 0], ["Y", "2b", 0.5, 0, 0], ["Y", "4f", 0.25, 0.25, 0.5], ["S", "4h", 0.2628, 0, 0.5], ["S", "4i", 0, 0.256, 0]]}}, "notes_on_the_results": {"notes": ["Through its 6 S, La shares edges with 2 La and 10 Y, and corners with 6 Y. Through its 6 S, Y1 shares edges with 2 La and 10 Y, and corners with 6 La. Through its 6 S, Y2 shares edges with 4 La and 8 Y, and corners with 6 Y (Y–S–Y 176 to 177°).", "The relaxed crystal is itself among the listed phases, one from Alexandria.", "No lower state came from starting with parallel spins."]}, "run_times": {"relaxation_and_ground_state": ["The learned potential PET-MAD, first guess at the structure, which DFT may not use (8 atoms): 13 s on 4 vCPUs (AMD EPYC).", "r²SCAN single point, 5 runs (8 atoms): from 8 s (54 k-points, spin-polarised) to 15 s (528 k-points) on 4 vCPUs (AMD EPYC), summing to 58 s.", "r²SCAN relaxation, 2 runs (8 atoms): 9 s (240 k-points, 5 steps) and 11 s (528 k-points, 4 steps) on 16 vCPUs (AMD EPYC).", "r²SCAN single point with band energies (8 atoms, 250 k-points, bands at 198 k-points): 9 s on 16 vCPUs (AMD EPYC).", "Together these used 12 vCPU-minutes."]}}